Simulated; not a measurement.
{"guest": "B", "face": "Ru(10-10)", "about": "B in place of Ru, from the face inwards. That bears on whether it gathers at the face of a growing film of Ru, or is buried in it.", "method": "Plane-wave PAW DFT in VASP 6.6.1, with its usual datasets at 450 eV. rev-vdW-DF2 made the structures, from the proposals of the learned potential PET-MAD. RPBE, BEEF-vdW and r²SCAN+rVV10 are single points on those, with all lengths scaled to each one's own lattice. The face is an ideal one, in a small cell with no other defect, and energies are electronic unless they say otherwise. The slab is Ru60, 10.0 Å thick with its lowest 18 atoms held, in a cell of 0.69 nm² by 23.7 Å. Its k-mesh is 3×3 for structures and 4×4 shifted for energies, which are extrapolated from a Gaussian smearing of 0.2 eV, and have a dipole correction. The slab's runs have no spin, and each state was tested for a magnet from one start in rev-vdW-DF2. Against rev-vdW-DF2's, lengths are +0.9% in RPBE, +0.8% in BEEF-vdW, -0.3% in r²SCAN+rVV10. The guest is counted from BH3 less 3/2 H2, in the gas, and the atom that it replaces from solid Ru.", "search": "One Ru atom was replaced in each of 4 of its planes. At each site, PET-MAD relaxed 32 starts up to 1.5 Å off the site, and DFT the lowest one or two that stayed within 2.4 Å of it and left the other atoms on theirs. Any structure in which whole planes of the film had slid was set aside, even if lower, since these values are for the unfaulted film. The guest may be lower between the atoms, on top of the face, or where a neighbour has filled the site, none of which is sought here, and nor is any barrier.", "known_errors": ["Our check against measurements, mostly quoted ones, had only lone atoms in pure metals, with no halogen and only two on a lattice site. It added the interstitials' zero-point energies. For the deepest H's energy against the enthalpy of solution in the bulk, in 14 cases (H), rev-vdW-DF2 was off by a mean 0.11 eV (24% of their mean size), and by 21% in the changes between them, which met our mark. The first figure is 42% in RPBE, 52% in BEEF-vdW and 23% in r²SCAN+rVV10. For the face's state against the deepest, beside the enthalpy of segregation, in 15 cases (C, S, Si and H), rev-vdW-DF2 was off by a mean 0.29 eV (23% of their mean size), and by 56% in the changes between them, which missed our mark. The first figure is 25% in RPBE, 25% in BEEF-vdW and 30% in r²SCAN+rVV10. Those on a lattice site were off by 0.70 eV (50%) and 0.75 eV (79%), against measurements that we had marked beforehand as weak.", "In random samples, the differences between a case's states and tops moved by a mean 0.01 eV (1% of their mean size) and at most 0.10 eV, in 174 cases, with two more k-points each way in rev-vdW-DF2. Lone atoms' formation energies then moved by a mean 0.01 eV (1% of their mean size) and at most 0.14 eV, in 171 cases. The Bader charges' grid wasn't tested.", "Our DFT code, a second code with its own datasets, differed on the energies between states and tops by a mean 0.02 eV (1% of their mean size) and at most 0.14 eV, in 122 cases, and in r²SCAN+rVV10 by a mean 0.02 eV (1% of their mean size) and at most 0.15 eV, in 122 cases. It didn't repeat the formation energies.", "On lattice sites, a larger slab moved those differences in rev-vdW-DF2 by a mean 0.11 eV (13% of their mean size) and at most 0.53 eV, in 18 cases, and the formation energies by a mean 0.09 eV (5% of their mean size) and at most 0.59 eV, in 20 cases.", "Between the atoms, a larger slab moved those differences in rev-vdW-DF2 by a mean 0.08 eV (4% of their mean size) and at most 0.37 eV, in 9 cases, and the formation energies by a mean 0.05 eV (4% of their mean size) and at most 0.20 eV, in 9 cases.", "With three times the starts, on the same potential, 1 of 119 states and 1 of 15 tops were new or over 0.05 eV lower."], "sites": [{"site_under_the_outermost_atoms_Å": 0.0, "the_guest_lies": "in the site", "formation_energy_eV": {"rev-vdW-DF2": -1.29, "RPBE": -1.0, "BEEF-vdW": -1.04, "r²SCAN+rVV10": -1.31, "range": "0.31 eV, 27% of their mean size", "signs": "agree"}, "energy_over_that_at_4.6_Å_eV": {"rev-vdW-DF2": -2.22, "RPBE": -2.09, "BEEF-vdW": -2.13, "r²SCAN+rVV10": -2.36, "range": "0.27 eV, 12% of their mean size", "signs": "agree"}, "in_rev-vdW-DF2": {"move_off_the_site_Å": 0.55, "height_over_the_clean_face's_outermost_atoms_Å": -0.55, "nearest_neighbours_Å": {"Ru": [2.2, 2.2, 2.42, 2.43, 2.43, 2.43]}, "bader_charge_e": -0.18, "largest_move_of_a_film_atom_Å": 0.11, "it_and_its_neighbours_Å": "B 0.00 0.00 -0.55; Ru 1.35 0.00 -2.29; Ru -1.35 0.00 -2.29; Ru 1.30 2.04 -0.66; Ru -1.30 2.04 -0.66; Ru 1.30 -2.05 -0.66; Ru -1.30 -2.05 -0.66"}}, {"site_under_the_outermost_atoms_Å": 0.7, "the_guest_lies": "in the site", "formation_energy_eV": {"rev-vdW-DF2": -0.28, "RPBE": -0.05, "BEEF-vdW": -0.11, "r²SCAN+rVV10": -0.23, "range": "0.23 eV, 137% of their mean size", "signs": "agree"}, "energy_over_that_at_4.6_Å_eV": {"rev-vdW-DF2": -1.21, "RPBE": -1.14, "BEEF-vdW": -1.2, "r²SCAN+rVV10": -1.28, "range": "0.14 eV, 12% of their mean size", "signs": "agree"}, "in_rev-vdW-DF2": {"move_off_the_site_Å": 0.6, "height_over_the_clean_face's_outermost_atoms_Å": -0.98, "nearest_neighbours_Å": {"Ru": [2.2, 2.29, 2.36, 2.37, 2.47, 2.48]}, "bader_charge_e": -0.13, "largest_move_of_a_film_atom_Å": 0.13, "it_and_its_neighbours_Å": "B 0.00 0.00 -0.98; Ru 0.84 0.01 -3.01; Ru 2.27 0.01 -0.70; Ru 0.79 -2.01 -0.04; Ru 0.79 2.03 -0.05; Ru -0.54 -2.08 -2.21; Ru -0.54 2.09 -2.21"}}, {"site_under_the_outermost_atoms_Å": 3.0, "the_guest_lies": "in the site", "formation_energy_eV": {"rev-vdW-DF2": 0.97, "RPBE": 1.12, "BEEF-vdW": 1.11, "r²SCAN+rVV10": 1.09, "range": "0.15 eV, 14% of their mean size", "signs": "agree"}, "energy_over_that_at_4.6_Å_eV": {"rev-vdW-DF2": 0.04, "RPBE": 0.03, "BEEF-vdW": 0.02, "r²SCAN+rVV10": 0.04, "range": "0.02 eV, of values near zero", "signs": "too near zero to tell"}, "in_rev-vdW-DF2": {"move_off_the_site_Å": 0.73, "height_over_the_clean_face's_outermost_atoms_Å": -3.41, "nearest_neighbours_Å": {"Ru": [2.16, 2.23, 2.24, 2.24]}, "bader_charge_e": -0.04, "largest_move_of_a_film_atom_Å": 0.09, "it_and_its_neighbours_Å": "B 0.00 0.00 -3.41; Ru -0.84 -0.32 -5.37; Ru 0.54 1.81 -4.59; Ru -0.77 1.77 -2.27; Ru -2.19 -0.32 -3.02"}}, {"site_under_the_outermost_atoms_Å": 4.6, "the_guest_lies": "in the site", "formation_energy_eV": {"rev-vdW-DF2": 0.93, "RPBE": 1.09, "BEEF-vdW": 1.09, "r²SCAN+rVV10": 1.05, "range": "0.16 eV, 15% of their mean size", "signs": "agree"}, "in_rev-vdW-DF2": {"move_off_the_site_Å": 0.64, "height_over_the_clean_face's_outermost_atoms_Å": -5.16, "nearest_neighbours_Å": {"Ru": [2.25, 2.25, 2.26, 2.26]}, "bader_charge_e": -0.09, "largest_move_of_a_film_atom_Å": 0.07, "it_and_its_neighbours_Å": "B 0.00 0.00 -5.16; Ru -1.34 -0.30 -6.94; Ru 1.34 -0.30 -6.95; Ru 1.34 1.82 -5.35; Ru -1.34 1.82 -5.35"}}], "run_times": ["rev-vdW-DF2 single points on a crystal at several volumes in VASP (2 atoms): 370 s on 16 vCPUs (AMD EPYC).", "RPBE single points on a crystal at several volumes in VASP (2 atoms): 45 s on 16 vCPUs (AMD EPYC).", "BEEF-vdW single points on a crystal at several volumes in VASP (2 atoms): 384 s on 16 vCPUs (AMD EPYC).", "r²SCAN+rVV10 single points on a crystal at several volumes in VASP (2 atoms): 132 s on 16 vCPUs (AMD EPYC).", "a search with the learned potential PET-MAD, 5 runs (60 atoms): 47 to 77 s each on 16 vCPUs (AMD EPYC).", "rev-vdW-DF2 relaxation of a slab in VASP, with the learned potential PET-MAD choosing the steps, 10 runs (60 atoms): 1,089 to 2,358 s each on 16 vCPUs (AMD EPYC, Intel Xeon).", "rev-vdW-DF2 single point on a slab in VASP, with Bader's charges by critic2, 7 runs (60 atoms): 816 to 1,452 s each on 16 vCPUs (AMD EPYC).", "RPBE, BEEF-vdW and r²SCAN+rVV10 single points on a slab in VASP, 5 runs (60 atoms): 2,661 to 5,009 s each on 16 vCPUs (AMD EPYC, Intel Xeon).", "rev-vdW-DF2 test for spin in VASP, 5 runs (60 atoms): 1,815 to 3,209 s each on 16 vCPUs (AMD EPYC, Intel Xeon).", "rev-vdW-DF2 relaxation of a molecule, and its single points in four functionals, in VASP, 2 runs (2 to 4 atoms): 132 to 462 s each on 16 vCPUs (AMD EPYC)."]}